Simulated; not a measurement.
{"formula": "Rb2NaAlP2", "space_group": "Ibam", "property": "Bader charges", "method": {"name": "r²SCAN+rVV10, with Bader's analysis of the density", "program": "our DFT code", "known_error": "In our tests on over 100 crystals, our DFT code's and VASP's mean charges of an element differed by 0.01 e in the median, and by about 0.3 e at most, in perchlorates, where our DFT code's match a calculation with all the electrons."}, "notes": ["A Bader charge is not an oxidation state: in a salt it's usually smaller, and in an alloy it also counts how the atoms share the space.", "Our own script averages the atoms' charges, and gives any maximum of the density on a bond between two like atoms of a non-metal or metalloid to those atoms.", "The remaining notes are on the crystal's structure and ground state.", "The gap in r²SCAN+rVV10 is typically 20 to 30% too narrow, by our tests."], "values": {"mean_charges_e": {"Rb": 0.73, "Na": 0.79, "Al": 2.08, "P": -2.17}, "mean_basin_volumes_Å3": {"Rb": 29.5, "Na": 9.5, "Al": 6.8, "P": 41.6}}, "structure": {"cell": {"a": 6.639, "b": 15.108, "c": 6.325}, "sites": [["Rb", "8j", 0.23, 0.1763, 0], ["Na", "4a", 0, 0, 0.25], ["Al", "4b", 0.5, 0, 0.25], ["P", "8j", 0.198, 0.413, 0]], "relaxed_in": "r²SCAN+rVV10", "starting_structure": "a calculated one, made by putting other elements into a structure from the Materials Project or the Crystallography Open Database and relaxing it with the learned potential PET-OMat"}, "ground_state": {"method": "r²SCAN+rVV10", "program": "our DFT code", "energy_above_hull_meV_per_atom": 0, "magnetic_order": "none"}, "run_times": {"this_property": ["Our DFT code, r²SCAN+rVV10 single point with Bader charges (12 atoms, 120 k-points): 28 s on 4 vCPUs (Intel Xeon)."]}}